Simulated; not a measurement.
{"formula": "YWB4", "space_group": "Pbam", "property": "self-trapping of a carrier as a small polaron", "of": {"carrier": "electron"}, "method": {"name": "r²SCAN supercell at one k-point, searched from several distortions in PBEsol, with the carrier's self-interaction avoided by taking its energy from an orbital of the distorted, neutral cell and its forces from a run with a twentieth of it", "program": "VASP 6.6.1, with our DFT code for the permittivities", "known_error": "In 34 cases in oxides and halides, of which only three were free holes, it agreed with measurement on whether a carrier traps itself."}, "notes": ["A starting distortion around a single atom was calculated for W and Y, and for no other element.", "Only a few of the crystal's bonds and sites were distorted, so a trap elsewhere isn't ruled out.", "The values leave out spin–orbit coupling.", "The remaining notes are on the crystal's structure and ground state.", "In an intermetallic compound, boride, carbide or silicide of a transition metal, the gap in r²SCAN can be too wide as well as too narrow."], "values": {"trapping_energy_eV": 0.0}, "structure": {"cell": {"a": 6.03, "b": 11.653, "c": 3.62}, "sites": [["Y", "4g", 0.1272, 0.1494, 0], ["W", "4g", 0.1297, 0.4161, 0], ["B", "4h", 0.024, 0.693, 0.5], ["B", "4h", 0.1136, 0.5472, 0.5], ["B", "4h", 0.1341, 0.9681, 0.5], ["B", "4h", 0.214, 0.8139, 0.5]], "relaxed_in": "r²SCAN", "starting_structure": "a calculated one from the Materials Project"}, "ground_state": {"method": "r²SCAN", "program": "our DFT code", "energy_above_hull_meV_per_atom": 0, "magnetic_order": "none"}, "notes_on_the_results": {"notes": ["The supercell has 96 atoms, and its images lie 9.4 Å apart. In that cell, at one mean-value k-point, away from Γ, VASP relaxed three starting distortions with PBEsol, in which none bound the electron, and then the likeliest of them with r²SCAN. In r²SCAN, at that k-point, the undistorted cell's lowest empty orbital is 48% on W, 33% on Y and 19% on B, counting only what lies within spheres about the atoms, which would miss much of it if it is s-like.", "No self-trapped electron was found. From the likeliest starting structure it spread too far to count as localised in both functionals, even when the forces that it exerts on the atoms were artificially increased. So the trapping energy is given as 0. A large polaron, wider than the cell, isn't ruled out."]}, "run_times": {"this_property": ["Our DFT code, r²SCAN single point (24 atoms, 32 k-points): 9 s on 4 vCPUs (AMD EPYC).", "Our DFT code, r²SCAN DFPT permittivity and Born charges with their ground state (24 atoms, 30 k-points): 2.6 min on 16 vCPUs (AMD EPYC).", "Our DFT code, r²SCAN DFPT Γ-point phonons with their ground state (24 atoms, 30 k-points): 17 min on 16 vCPUs (AMD EPYC)."]}}